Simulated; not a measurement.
{"series": "Knocking SiH off Si(100)-(2×1), with one H on each dimer atom, from atom 48", "what_changes": "the kick's angle from the normal, at one azimuth", "about": "These values are gathered from the members' own records, and the series may have further members that aren't given here. A pair of members is compared in the methods that have both. The methods disagree on it if two put it in opposite orders, each by more than any stated margin, and it's otherwise too close to tell if one is within that margin. Signs are counted likewise. A percentage is null where the mean size is within the margin. Agreement between methods doesn't show that they're right.", "quantities": [{"quantity": "the least kick that takes it off, in eV", "methods_and_checks": ["Molecular dynamics in r²SCAN in VASP, on few k-points, with each threshold found to within 3%. Where surfaces are compared, each has one site, chosen for its few bonds to the host, and beside a foreign atom if any is. It needn't be the easiest site. A group's atoms all get the same velocity, and the threshold for a recoil of just one of them could be quite different. A sample was searched again in other functionals. Three thresholds in r²SCAN were checked against electron-beam damage. A threshold's largest part is the energy to free an atom, which was checked by 24 elements' cohesive energies, without zero-point or spin–orbit terms. In r²SCAN those are a mean of 0.36 eV (6%) off, and the differences between elements 0.51 eV (25%), of which 94% have the right sign. The three thresholds meet the marks that were set beforehand, but those differences miss theirs, of 20%, so a comparison between elemental solids is rough."], "members": [{"member": "0°", "r²SCAN": 9.39}, {"member": "25°", "note": "After a weaker kick it comes back while moving fast sideways, and might then bounce off.", "r²SCAN": 9.19}, {"member": "50°", "note": "SiH₂ leaves.", "r²SCAN": 9.88}]}, {"quantity": "the frozen removal energy, in eV", "methods_and_checks": ["In VASP, on few k-points. The energy to take the kicked atoms far away with every atom frozen, theirs and the slab's, as single points on the r²SCAN structure. The slab and the free atoms are each neutral, and each the lowest that a few starting spins led to. The other methods start from r²SCAN's electronic states, and only rVV10 has long-range dispersion. Nothing relaxes, so it's more than a desorption energy. It can't be measured."], "members": [{"member": "0°", "r²SCAN": 7.1, "r²SCAN+rVV10": 7.25, "PBEsol": 7.16, "RPBE": 6.42, "HSE06": 7.18}, {"member": "25°", "r²SCAN": 7.1, "r²SCAN+rVV10": 7.25, "PBEsol": 7.16, "RPBE": 6.42, "HSE06": 7.18}, {"member": "50°", "r²SCAN": 7.1, "r²SCAN+rVV10": 7.25, "PBEsol": 7.16, "RPBE": 6.42, "HSE06": 7.18}], "agreement": {"margin": 0.1, "all methods": {"on_each_member's_sign": {"agree": 3, "disagree": 0}, "on_each_pair's_order": {"agree": 0, "disagree": 0, "too_close_to_tell": 3}}, "r²SCAN+rVV10 against r²SCAN": {"on_each_member's_sign": {"agree": 3, "disagree": 0}, "on_each_pair's_order": {"agree": 0, "disagree": 0, "too_close_to_tell": 3}, "mean_difference": 0.15, "mean_absolute_difference_as_percent_of_the_mean_size": 2.1, "mean_absolute_difference_in_changes_between_members_as_percent_of_their_mean_size": null}, "PBEsol against r²SCAN": {"on_each_member's_sign": {"agree": 3, "disagree": 0}, "on_each_pair's_order": {"agree": 0, "disagree": 0, "too_close_to_tell": 3}, "mean_difference": 0.06, "mean_absolute_difference_as_percent_of_the_mean_size": 0.8, "mean_absolute_difference_in_changes_between_members_as_percent_of_their_mean_size": null}, "RPBE against r²SCAN": {"on_each_member's_sign": {"agree": 3, "disagree": 0}, "on_each_pair's_order": {"agree": 0, "disagree": 0, "too_close_to_tell": 3}, "mean_difference": -0.68, "mean_absolute_difference_as_percent_of_the_mean_size": 9.6, "mean_absolute_difference_in_changes_between_members_as_percent_of_their_mean_size": null}, "HSE06 against r²SCAN": {"on_each_member's_sign": {"agree": 3, "disagree": 0}, "on_each_pair's_order": {"agree": 0, "disagree": 0, "too_close_to_tell": 3}, "mean_difference": 0.08, "mean_absolute_difference_as_percent_of_the_mean_size": 1.1, "mean_absolute_difference_in_changes_between_members_as_percent_of_their_mean_size": null}}}]}